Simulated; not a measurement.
{"series": "The (40-43)[1-210] symmetric tilt boundary in hcp crystals", "what_changes": "the crystal", "about": "These values are gathered from the members' own records, and the series may have further members that aren't given here. A pair of members is compared in the methods that have both. The methods disagree on it if two put it in opposite orders, each by more than any stated margin, and it's otherwise too close to tell if one is within that margin. Signs are counted likewise. A percentage is null where the mean size is within the margin. Agreement between methods doesn't show that they're right.", "quantities": [{"quantity": "the boundary's energy, in J/m²", "methods_and_checks": [{"for": ["Co"], "about": "DFT at 0 K in the DFT code, on the lowest form that a search with potentials found, but for any that was set aside. The parted faces keep the boundary's repeat, with no larger reconstruction, and may keep part of the boundary. This sort missed its lab check, of clean boundaries in metals. The median of three of our higher-energy boundaries stood for a polycrystal. The energies were measured hot, and ours are at 0 K. Works of separation are unchecked."}, {"for": ["Ru"], "about": "DFT at 0 K in the DFT code, on the lowest form that a search with potentials found, but for any that was set aside. r²SCAN relaxed it, and PBEsol and RPBE are single points, scaled to their own bulk volumes. The parted faces keep the boundary's repeat, with no larger reconstruction, and may keep part of the boundary. This sort missed its lab check, of clean boundaries in metals. The median of three of our higher-energy boundaries stood for a polycrystal. The energies were measured hot, and ours are at 0 K. Works of separation are unchecked."}], "members": [{"member": "Co"}, {"member": "Ru", "r²SCAN": 1.778, "PBEsol": 1.861, "RPBE": 1.611}]}, {"quantity": "the work of separation, in J/m²", "methods_and_checks": [{"for": ["Co"], "about": "DFT at 0 K in the DFT code, on the lowest form that a search with potentials found, but for any that was set aside. The parted faces keep the boundary's repeat, with no larger reconstruction, and may keep part of the boundary. This sort missed its lab check, of clean boundaries in metals. The median of three of our higher-energy boundaries stood for a polycrystal. The energies were measured hot, and ours are at 0 K. Works of separation are unchecked."}, {"for": ["Ru"], "about": "DFT at 0 K in the DFT code, on the lowest form that a search with potentials found, but for any that was set aside. r²SCAN relaxed it, and PBEsol and RPBE are single points, scaled to their own bulk volumes. The parted faces keep the boundary's repeat, with no larger reconstruction, and may keep part of the boundary. This sort missed its lab check, of clean boundaries in metals. The median of three of our higher-energy boundaries stood for a polycrystal. The energies were measured hot, and ours are at 0 K. Works of separation are unchecked."}], "members": [{"member": "Co"}, {"member": "Ru", "r²SCAN": 4.83, "PBEsol": 5.18, "RPBE": 4.03}]}, {"quantity": "the excess volume, in Å³/Å²", "methods_and_checks": [{"for": ["Co"], "about": "DFT at 0 K in the DFT code, on the lowest form that a search with potentials found, but for any that was set aside. The parted faces keep the boundary's repeat, with no larger reconstruction, and may keep part of the boundary. This sort missed its lab check, of clean boundaries in metals. The median of three of our higher-energy boundaries stood for a polycrystal. The energies were measured hot, and ours are at 0 K. Works of separation are unchecked."}, {"for": ["Ru"], "about": "DFT at 0 K in the DFT code, on the lowest form that a search with potentials found, but for any that was set aside. r²SCAN relaxed it, and PBEsol and RPBE are single points, scaled to their own bulk volumes. The parted faces keep the boundary's repeat, with no larger reconstruction, and may keep part of the boundary. This sort missed its lab check, of clean boundaries in metals. The median of three of our higher-energy boundaries stood for a polycrystal. The energies were measured hot, and ours are at 0 K. Works of separation are unchecked."}], "members": [{"member": "Co"}, {"member": "Ru", "r²SCAN": 0.19}]}]}